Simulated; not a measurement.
{"formula": "Pd2AgAs", "space_group": "P4/mmm", "property": "orbital make-up of the electronic states", "method": {"name": "r²SCAN, with Löwdin's projections of the states", "program": "our DFT code", "known_error": "In our tests on 61 crystals, our DFT code and VASP agreed within 0.05 eV on a centre and 1 point on a share nine times in ten, but another choice of orbitals often changes a share by 10 to 60% of itself, and typically moves a centre by 0.1 eV, or by 0.3 for an early metal's d and 0.7 for a metal's p."}, "notes": ["Our DFT code projects the states on free atoms' orbitals, made orthogonal by Löwdin's method, and our own script averages over energy, so counts and shares are approximate.", "A shell's centre is the mean energy of the middle 80% of its filled states, over all its element's atoms, and its marks are the means around their 10% and 90% points. Its count includes its share of the bonds, so a formally empty shell has one too.", "Energies are from the Fermi level, and states are counted down to −12 eV, or −17 for As 4s and As 4p. A shell may have gaps between its marks, so its centre is a mean and needn't be a level. Weight in a distant band can pull a mark far out, and the centre too.", "Densities of states are of both spins, and are converged to about 5%, except beside narrow peaks and in dips. Those at the Fermi level are averaged over about 0.1 eV, so beside a steep edge they take in its tail.", "The rest of the states lies in shells that aren't named, such as most elements' outer s, or in no orbital, as between the atoms. Most metals' empty p shells aren't projected on, so their neighbours' counts and shares take in part of that weight."], "values": {"filled_shells": {"Pd 4d": {"electrons_per_atom": 9.3, "centre_eV": -2.97, "lower_mark_eV": -5.3, "upper_mark_eV": -1.4}, "Ag 4d": {"electrons_per_atom": 9.9, "centre_eV": -4.45, "lower_mark_eV": -5.5, "upper_mark_eV": -2.6}, "As 4s": {"electrons_per_atom": 1.8, "centre_eV": -10.96, "lower_mark_eV": -13.4, "upper_mark_eV": -1.7}, "As 4p": {"electrons_per_atom": 3.3, "centre_eV": -4.59, "lower_mark_eV": -7.1, "upper_mark_eV": -0.8}}, "states_at_the_fermi_level_per_eV_per_atom": 0.34, "mean_states_per_eV_per_atom_in_ranges_from_the_fermi_level": {"−1.5 to 0 eV": 0.53, "−0.3 to 0 eV": 0.4, "0 to 0.3 eV": 0.33, "0 to 1.5 eV": 0.34}, "shares_at_the_fermi_level_percent": {"Pd 4d": 39, "As 4p": 26, "As 4s": 8, "Ag 4d": 3, "the rest": 23}, "states_at_the_fermi_level_per_eV_per_atom_of_its_element": {"Pd 4d": 0.27, "Ag 4d": 0.042, "As 4s": 0.11, "As 4p": 0.36}}, "structure": {"cell": {"a": 3.109, "c": 6.617}, "sites": [["Pd", "2g", 0, 0, 0.2743], ["Ag", "1c", 0.5, 0.5, 0], ["As", "1d", 0.5, 0.5, 0.5]], "relaxed_in": "r²SCAN", "starting_structure": "a calculated one from the Alexandria database"}, "ground_state": {"method": "r²SCAN", "program": "our DFT code", "energy_above_hull_meV_per_atom": 112, "magnetic_order": "none"}, "notes_on_the_results": {"notes": ["Within 1.5 eV of the Fermi level the density of states, per eV and atom and averaged over about 0.1 eV, is highest (0.86) at the lower end of that range. Within 1.5 eV of the Fermi level it is lowest (0.29) at +1.25 eV."]}, "run_times": {"this_property": ["Our DFT code, r²SCAN single point with density of states (4 atoms, 726 k-points, 4,410-point k-mesh for the density of states): 53 s on 4 vCPUs (Intel Xeon)."]}}